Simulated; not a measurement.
{"formula": "Rb2AgVS4", "space_group": "Fddd", "property": "relaxed structure and ground state", "method": {"name": "r²SCAN0", "program": "dft", "in_general": "The crystal is relaxed with density functional theory in a plane-wave PAW code, using r²SCAN0, a hybrid of r²SCAN with a quarter of exact exchange, with spin. DFT starts from a learned potential's guess (PET-MAD or PET-OMat) where that lies near the starting structure, and from the starting structure too where the guess goes far. A few collinear magnetic orders are tried wherever a moment survives, and the relaxation keeps the starting symmetry unless such an order lowers it. All this is at 0 K, for perfectly ordered crystals, without zero-point energy, spin–orbit coupling, a Hubbard U or long-range dispersion forces. Here r²SCAN relaxes each crystal first and searches its magnetic orders. r²SCAN0 then relaxes it again on a coarser k-mesh, and its energy is corrected to the usual mesh by the change that r²SCAN shows between the two. In HSE06, where we tested it, that leaves an error of about 2 meV per atom in an insulator, and up to 20 in a metal. Where both functionals give a crystal no moments and a gap of over 0.15 eV, and r²SCAN shows that the coarser mesh displaces its structure, that is corrected in the same way.", "caveats": ["Here k is in the reciprocal axes of the conventional cell. r²SCAN0 is meant for wide gaps. In our tests, those that it put under 5 eV were 0.8 eV too wide on average."]}, "values": {"volume_Å3_per_atom": 28.6, "density_g_per_cm3": 3.32, "band_gap_eV": 3.33, "least_direct_gap_eV": 3.47, "magnetic_order": "none"}, "structure": {"origin_choice": 2, "cell": {"a": 5.858, "b": 13.461, "c": 23.213}, "sites": [["Rb", "16g", 0.125, 0.125, 0.4446], ["Ag", "8a", 0.125, 0.125, 0.125], ["V", "8b", 0.125, 0.125, 0.625], ["S", "32h", 0.0747, 0.2795, 0.9295]], "relaxed_in": "r²SCAN0", "starting_structure": "a measured one from the Crystallography Open Database", "before_relaxation": {"space_group": "Fddd", "origin_choice": 2, "cell": {"a": 5.82, "b": 13.359, "c": 23.184}, "sites": [["Rb", "16g", 0.125, 0.125, 0.4451], ["Ag", "8a", 0.125, 0.125, 0.125], ["V", "8b", 0.125, 0.125, 0.625], ["S", "32h", 0.0785, 0.2775, 0.9302]]}}, "measured": ["Measured at an unlisted temperature: a = 5.820 Å, b = 13.359 Å and c = 23.184 Å (Bensch and Dürichen, Chemische Berichte, 1996; COD 1509519). The relaxed volume is 1.6% larger. In the measured cell, the relaxed fractional coordinates put every atom within 0.04 Å of its measured place."], "notes_on_the_results": {"notes": ["Relaxed Rb₂AgVS₄: space group Fddd, 16 atoms in the primitive cell, 28.60 Å³ per atom, 3.32 g/cm³", "Neighbours: Rb has 8 S at 3.37 to 3.85 Å. Ag has 4 S at 2.52 Å and 2 V at 2.93 Å [AgS₄ tetrahedron, angles 91 to 120°]. V has 4 S at 2.15 Å and 2 Ag at 2.93 Å [VS₄ tetrahedron, angles 107 to 114°]. S has 1 V at 2.15 Å, 1 Ag at 2.52 Å (V–S–Ag 77°) and 4 Rb at 3.37 to 3.85 Å.", "Formation energy: −1.190 eV per atom, from bcc Rb (space group Im-3m), fcc Ag (space group Fm-3m), bcc V (space group Im-3m) and orthorhombic S₈ (space group Fddd).", "Magnetism: no moments.", "r²SCAN had relaxed the crystal to 28.57 Å³ per atom.", "Band gap (r²SCAN0): 3.33 eV, indirect, from a point near k = (0.5, 0, 0) to Γ. The least direct gap is 3.47 eV, at a point near k = (0.5, 0, 0). On this structure r²SCAN's gap is 1.62 eV, and its least direct gap is 1.76 eV. Here k is in the reciprocal axes of the conventional cell. r²SCAN0 is meant for wide gaps. In our tests, those that it put under 5 eV were 0.8 eV too wide on average."]}, "run_times": {"this_calculation": ["r²SCAN single point, 4 runs (16 atoms): from 7 s (15 k-points) to 61 s (20 k-points, spin-polarised) on 4 vCPUs, summing to 2.3 min.", "r²SCAN relaxation (16 atoms, 20 k-points, 5 steps): 38 s on 4 vCPUs (Intel Xeon).", "r²SCAN0 relaxation (16 atoms, 15 k-points, 4 steps): 36 s on 16 vCPUs (AMD EPYC).", "r²SCAN single point with band energies (16 atoms, 20 k-points, bands at 64 k-points): 9 s on 16 vCPUs (AMD EPYC).", "r²SCAN single point with band energies (16 atoms, 20 k-points, bands at 14 k-points): 12 s on 4 vCPUs (AMD EPYC).", "r²SCAN0 single point with band energies (16 atoms, 24 k-points, bands at 1 k-point): 27 s on 16 vCPUs (AMD EPYC).", "Together these used 32 vCPU-minutes."]}}